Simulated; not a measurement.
{"formula": "BiP3O9", "space_group": "P2_1/c", "property": "large polarons", "method": {"name": "r²SCAN, by Fröhlich's model and Feynman's solution of it, from the band masses, the Born charges and the vibrations at Γ", "program": "dft", "known_error": "In our tests on six simple semiconductors and halides, the electrons' coupling lay within 20% of the value that follows from measurements in five (listed by Devreese, arXiv:cond-mat/0004497) and was half of it in CuCl (whose measured phonon we took from memory), and holes, edges of d or f bands and compounds of Pb, Bi or Po weren't tested."}, "notes": ["Spin–orbit coupling is left out. Where an edge is made of the levels of Bi, other than s levels, it can change that carrier's mass severalfold, and the other values change with the mass.", "Masses are in electron masses, at the polar phonons' energy from each band edge, and α is the Fröhlich coupling. The model leaves out short-range forces, which can trap a carrier whatever its α.", "Here k is in the reciprocal vectors of the cell that is given.", "The remaining notes are on the crystal's structure and ground state.", "With spin–orbit coupling a gap in r²SCAN is usually too narrow, so it needn't be nearer the real one than the gap without."], "caution": "The crystal's structure or ground state is in some doubt; see the notes after the results.", "values": {"electron_frohlich_coupling": null, "electron_polaron_binding_meV": null, "electron_polaron_mass_m_e": null, "hole_frohlich_coupling": 6.33, "hole_polaron_binding_meV": null, "hole_polaron_mass_m_e": null, "mean_longitudinal_polar_phonon_meV": 52}, "structure": {"cell": {"a": 7.19, "b": 6.946, "c": 13.769, "beta": 93.43}, "sites": [["Bi", "4e", 0.242, 0.1366, 0.0677], ["P", "4e", 0.234, 0.6859, 0.3637], ["P", "4e", 0.2939, 0.1023, 0.3235], ["P", "4e", 0.2943, 0.6079, 0.1588], ["O", "4e", 0.0869, 0.6113, 0.4273], ["O", "4e", 0.189, 0.5946, 0.8428], ["O", "4e", 0.1978, 0.5866, 0.2602], ["O", "4e", 0.207, 0.0343, 0.5886], ["O", "4e", 0.2162, 0.1786, 0.228], ["O", "4e", 0.2838, 0.2312, 0.4083], ["O", "4e", 0.2981, 0.6863, 0.6307], ["O", "4e", 0.4299, 0.6596, 0.4032], ["O", "4e", 0.4991, 0.5302, 0.1898]], "relaxed_in": "r²SCAN", "starting_structure": "a measured one from the Crystallography Open Database"}, "ground_state": {"method": "r²SCAN", "program": "dft", "energy_above_hull_meV_per_atom": 0, "magnetic_order": "none"}, "notes_on_the_results": {"notes": ["ε∞ is 3.01 and ε₀ is 10.6, and 1/ε∞ − 1/ε₀, as a mean over directions, is 0.238. The longitudinal polar modes that screen most lie between 18 and 162 meV. One mean stands for them only roughly.", "Electrons, at a point near k = (0.5, 0.3, 0): the conductivity mass is 2.5, and α uses ⟨√m⟩² = 2.8. Summed over the polar modes, α is 6.94, and with a mean phonon of 53 meV the length √(ħ/2mω) is 5.1 Å. The polaron is bound by 422 meV, and its mass is 55. With the band's anisotropy, the coupling adds to the polaron's mass, to first order, as α = 8.90 would in a round band. By direction and band, the masses run from about 1.0 to 12 or more, so one mass stands for them only roughly. The polaron's binding and mass are unsure, since so strongly coupled a carrier may well trap itself and hop, which a large polaron's model doesn't describe. The conductivity mass and the polaron's mass are unsure, since they depend on how the band is interpolated and averaged between the calculated directions. None of these numbers for the electrons counts as a value, since in some directions their band turns back short of the energy at which its mass is fitted, so that the fitted masses jump from one direction to the next.", "Holes, at the zone-boundary point k = (0.5, 0, 0): the conductivity mass is 2.2, and α uses ⟨√m⟩² = 2.3. Summed over the polar modes, α is 6.33, and with a mean phonon of 52 meV the length √(ħ/2mω) is 5.6 Å. The polaron is bound by 374 meV, and its mass is 27. With the band's anisotropy, the coupling adds to the polaron's mass, to first order, as α = 7.57 would in a round band. By direction and band, the masses run from about 1.3 to 8.6 or more, so one mass stands for them only roughly. The polaron's binding and mass count as no value, since so strongly coupled a carrier may well trap itself and hop, which a large polaron's model doesn't describe.", "Each band within 0.12 eV of an edge is calculated out to 0.4 Å⁻¹ from it, and interpolated smoothly between the calculated directions. The conductivity mass is from the carriers' mean squared speed in those bands, by Boltzmann's weights. Their kT is set to two fifths of the phonons' energy, so that a parabolic band's current would be carried at that energy.", "For the coupling and the range of masses, a band is taken as a parabola in each direction, which understates α and the polaron's mass where it flattens further out. Where it doesn't reach the phonons' energy, the parabola is fitted where it comes nearest to that, and is rough. In the coupling, a split-off band counts by its Boltzmann factor at 300 K, or is left out if it's over 0.04 eV away and flat in some direction. A polaron's mass is the conductivity mass times the factor that Feynman's whole solution gives for the ellipsoid that best fits its band.", "The remaining notes are on the crystal's structure and ground state.", "The ground state's band edges weren't searched for again with spin–orbit coupling, so its gap with that may be too wide.", "Without spin–orbit coupling, a wide gap in r²SCAN of an oxide of Bi is typically within about 10% of the measured edge of absorption."]}, "run_times": {"this_property": ["r²SCAN DFPT Γ-point phonons, permittivity and Born charges with their ground state (52 atoms, 18 k-points, further k-points of its own for the field's response): 3.5 min on 16 vCPUs (AMD EPYC).", "r²SCAN single point with band energies, 2 runs (52 atoms, 18 k-points): 60 s (bands at 105 k-points) and 2.1 min (bands at 196 k-points) on 16 vCPUs (AMD EPYC).", "Together these used 1.8 vCPU-hours."]}}